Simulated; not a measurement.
{"formula": "Mg3HgTe4", "space_group": "P-43m", "property": "point defect", "of": {"defect": "Hg vacancy"}, "method": {"name": "HSE06 supercell at one k-point, with the atoms held where r²SCAN+rVV10 left them after a search in PBEsol, and corrected for its size", "program": "VASP 6.6.1, with our DFT code for the band gap and the permittivities, and pydefect 0.10.1 for the correction", "known_error": "This sort of defect wasn't checked systematically, but donors' levels deeper than 0.1 eV were 0.3 eV from measured ones on average, and anion vacancies' 0.5 eV; it binds localised holes less deeply than our study in r²SCAN, by up to 2 eV in the widest gaps."}, "notes": ["Charges from +4 to −2 were calculated, in a supercell of 48 atoms whose images lie 11.2 Å apart. There, at one mean-value k-point, away from Γ, VASP relaxed 38 defect structures with PBEsol, and then, with r²SCAN+rVV10, the best at each charge that the defect held. A relaxation stops, often at its first step in the second functional, once it is predicted to gain under 4 meV more in the first or 8 meV in the second, and that gain is counted. One that runs out of steps may have up to 50 meV left. The size correction (after Kumagai and Oba) uses a static permittivity of 10.0.", "The remaining notes are on the crystal's structure and ground state.", "The gap in r²SCAN+rVV10 is typically 20 to 30% too narrow, by our tests.", "With spin–orbit coupling a gap in r²SCAN+rVV10 is usually too narrow, so it needn't be nearer the real one than the gap without."], "caution": "Some of these results are doubtful; see the notes after them.", "values": {"host_band_gap_eV": 1.99, "stable_charges": null, "transition_levels": [{"charges": "+2/-1", "above_valence_band_eV": null, "below_conduction_band_eV": null}, {"charges": "-1/-2", "above_valence_band_eV": 0.86, "below_conduction_band_eV": 1.12}]}, "structure": {"cell": {"a": 6.459}, "sites": [["Mg", "3c", 0, 0.5, 0.5], ["Hg", "1a", 0, 0, 0], ["Te", "4e", 0.2538, 0.2538, 0.2538]], "relaxed_in": "r²SCAN+rVV10", "starting_structure": "a calculated one, made by putting other elements into a structure from the Materials Project or the Crystallography Open Database and relaxing it with the learned potential PET-OMat"}, "ground_state": {"method": "r²SCAN+rVV10", "program": "our DFT code", "energy_above_hull_meV_per_atom": 10, "magnetic_order": "none"}, "notes_on_the_results": {"notes": ["VASP then ran HSE06 on five of the defect's structures and on the perfect cell, with the atoms held. Those are the states that were stable in r²SCAN or might become so, and the hybrid hasn't tested any other charge. The valence-band top is the perfect cell's highest level, moved by r²SCAN's step from its k-point to the true top, and the gap of 2.0 eV is HSE06's by our DFT code. These values leave out spin–orbit coupling, which narrows the ground state's gap by 0.24 eV.", "As the Fermi level rises through the gap, the defect's charge seems to go from +2 to −1, then −2. (+2/−1) isn't settled: at a charge of 0, a further hole may well be held like the one before it, but this method can't show by how much. The charge of +2 may not be stable at all, since the state at a charge of 0 may lie lower. (−1/−2) lies 0.86 eV above the valence-band top and 1.12 eV below the conduction-band bottom.", "Counting from the valence-band top, the study from r²SCAN+rVV10's energies, in the same gap, has (+2/−1) unsettled at 0.42 eV; (−1/−2) at 1.11 eV. That study's energy at a charge of −1 isn't plain r²SCAN's, whose self-interaction tends to spread a carrier. The trapped hole's energy is taken from its orbital, as calculated in the same structure without that carrier. Not all of that study's levels are settled.", "At a charge of −2, its 4 nearest Te (at first 2.84 Å away) move about 0.25 Å inwards. At a charge of −1, with one unpaired electron and 68% of the atoms' spin on one Te, its 4 nearest Te (at first 2.84 Å away) move by up to 0.1 Å outwards and 0.3 Å inwards. At a charge of +2, one Te atom nearby moves 3.5 Å, into the empty site, and then has 3 Te at 2.95 Å.", "With self-interaction taken out, the study in r²SCAN traps a hole 1.11 eV from the valence-band top, at a charge of −1. Methods can differ by half an eV or more on such a carrier, even on one structure.", "At a charge of +4 at least one starting structure didn't settle, or rearranged the whole cell, and is left out. At a charge of 0 or above, the vacancy's holes can bond the anions around it in many ways. So further starting structures brought those anions together, or moved one towards the empty site. The most promising new structures, if any, were also relaxed in r²SCAN+rVV10, and count where it finds them clearly lower. A still lower one isn't ruled out.", "These further numbers aren't settled. By HSE06's own states, at +3, +2, −1 and −2, (+2/−1) lies 0.67 eV above the valence-band top.", "At a charge of +2 it has in effect become Te on Hg's site beside a vacancy of Te. No barrier to that change was calculated, so a plain vacancy may persist, with other levels. Only the nearest neighbours are listed, so longer bonds may be left out."]}, "run_times": {"this_property": ["Our DFT code, r²SCAN single point, 2 runs (8 atoms): 6 s (128 k-points) and 9 s (32 k-points) on 4 vCPUs (AMD EPYC).", "Our DFT code, r²SCAN single point with band energies, 3 runs (8 atoms): from 5 s (32 k-points, bands at 4 k-points) to 6 s (5×5×5 k-mesh, bands at 4 k-points) on 4 vCPUs, summing to 17 s.", "Our DFT code, HSE06 single point (8 atoms, 32 k-points): 12 s on 16 vCPUs (AMD EPYC).", "Our DFT code, r²SCAN DFPT Γ-point phonons, permittivity and Born charges with their ground state (8 atoms, 54 k-points, further k-points of its own for the field's response): 3.1 min on 4 vCPUs (Intel Xeon Platinum 8488C).", "pydefect, finite-size charge corrections, 50 runs: 2 to 4 s each on 4 vCPUs (AMD EPYC), summing to 2.2 min.", "Its runs, timed or not, include those on the perfect crystal, and the semilocal search for the defect's structures."]}}